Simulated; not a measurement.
{"step": "Cu(dmap)2* + O* → Cu(CH3N(CH3)CH2C(CH3)O)(dmap)* + OH*", "abbreviations": {"dmap": "1-dimethylamino-2-propoxide, C5H12NO"}, "face": "Cu(111)", "about": "Part of a network of reactions for the thermal atomic layer deposition of Cu on itself. The slab was cut from the crystal at rev-vdW-DF2's lattice (a = 3.608 Å), and is 6.2 Å thick, with its lowest 50% of atoms held. In rev-vdW-DF2's tests of this slab with Cl, CO and an adatom, a finer k-mesh than the energies' moved an energy of adsorption by up to 0.02 eV (1.4%), a wider cell (where the site was the same) by 0.03 eV (2.2%), and more held layers by 0.04 eV (3.0%), where the percentages are of those energies' mean size.", "method": "Plane-wave PAW DFT in our DFT code. rev-vdW-DF2 made the structures and vibrations, from starts that learned potentials proposed, and r²SCAN+rVV10, optB88-vdW and RPBE are single points on those structures. optB88-vdW is close kin to rev-vdW-DF2, so their agreement shows little, and RPBE has no dispersion, so it binds large fragments too weakly. A star marks what is adsorbed. Each fragment is alone in its cell on a clean face, where a film that grows is crowded and rough. Energies are electronic, with no zero-point energy unless they say so. The slab is Cu100, with its lowest 50 atoms held, in a cell of 1.41 nm² by 25 Å, with a dipole correction. Its k-mesh is 2×2 shifted for structures and 3×3 shifted for energies, which are extrapolated from a Gaussian smearing of 0.2 eV. Each energy had a search for lower electronic states. rev-vdW-DF2's also tested for a magnet, and the other methods have spin only where it found one. Wavenumbers are with the slab held still, so by the reduced mass the stretch of a bond to one of its atoms is too low, by up to about half where that atom is much the lighter. Reactants and products are each at their lowest found, and apart, from runs that aren't among those timed here. For a metal complex that any cycle doses, a whole silane, H2, O2, O3 and N2O, that is only among the forms in which it lands from the gas. Atoms count as bonded within 1.22 times the sum of their covalent radii plus 0.1 Å, and hollows of different stacking aren't told apart.", "search": "The learned potential PET-MAD began 18 scans and 40 guesses with the bonds half made, and refined the lowest, which it also tried at 24 other places. Another learned potential climbed from 32 copies of the lowest tops. DFT tried 3 of the lowest paths, and a lower one may exist. Moves between sites and conformers are taken to be faster than the step. One calculator jumped between all these structures, which is the likely cause of any warning on its trajectory's energy.", "known_errors": ["Against 15 barriers of small molecules on Ru, Rh, Ir and NiAl, derived from measurements (three are those of functionals that match molecular beams, one of them RPBE), the mean absolute error was 0.41 eV (46% of the mean size) in rev-vdW-DF2, 0.50 (55%) in r²SCAN+rVV10, 0.35 (39%) in optB88-vdW and 0.16 (18%) in RPBE. On average rev-vdW-DF2 put the 7 from the gas 0.56 eV (77%) too low, the 5 splittings on the surface 0.29 eV (31%) too low and the 3 recombinations 0.28 eV (22%) too high. In rev-vdW-DF2, 29 differences between them of over 0.2 eV (0.87 on average) were 58% off, and 86% had the right sign. So rev-vdW-DF2 missed our pass mark (0.2 eV and 25%, with differences under 50% off and 85% right in sign). RPBE met it. Trends between faces are barely tested. No measured case had a halogen, a precursor or a large ligand, or was on Mo or a silicide.", "In all 26 whole reactions that were checked against tabulated enthalpies (of metal halides, carbonyls and RuO₄), all four methods put the way from the gaseous precursor to the film too far uphill, by a mean 1.6 to 1.9 eV a molecule (47% to 57% of the mean size). Their spread doesn't show this error, and how it's shared among the steps is unknown.", "A random 162 steps were searched again on PET-MAD alone, about three times as hard and from another seed. In rev-vdW-DF2 its top was over 0.1 eV lower (about 14% of a typical barrier) in 24, and that much higher in 11. Only 10 of the lower ones were converged saddles that lead to the products, and those were at most 0.5 eV lower.", "As a test of the program alone, VASP made r²SCAN+rVV10 single points on the same structures for 1099 steps of smaller fragments without spin. Its barriers differed from our DFT code's by a mean 0.004 eV (0.6% of their mean size), and by at most 0.03."], "outcome": "The top is a saddle that was converged on DFT's forces, with a negative curvature along its mode. DFT relaxations from its two sides gave the structures before and after it. Those could stop at 0.05 eV/Å, so either may be a shelf and no true minimum.", "top_above_the_reactants_eV": {"rev-vdW-DF2": 0.83, "r²SCAN+rVV10": 0.98, "optB88-vdW": 0.86, "RPBE": 0.86, "range": "0.15 eV, 17% of their mean size (0.15 eV without RPBE)"}, "reaction_energy_eV": {"rev-vdW-DF2": -0.42, "r²SCAN+rVV10": -0.42, "optB88-vdW": -0.37, "RPBE": -0.64, "range": "0.27 eV, 58% of their mean size (0.05 eV without RPBE)", "signs": "agree"}, "rates": {"about": "By transition-state theory, at kT/h over the highest in free energy of the top and the two sides, with no tunnelling, diffusion or count of equivalent paths. Where two fragments meet, a constant is per site, and is to be multiplied by both coverages. The adsorbate's atoms vibrate harmonically on a rigid slab, with imaginary modes and those under 50 cm⁻¹ raised to that, which understates the entropy of what is loosely bound.", "°C": [200, 300, 400], "forward": {"rev-vdW-DF2_zero_point_change_to_the_top_eV": -0.19, "rev-vdW-DF2_prefactor_over_the_top_at_300_°C_per_s": "1.5e+13", "log10_rate_constant_per_s": {"rev-vdW-DF2": [6.2, 7.5, 8.4], "r²SCAN+rVV10": [4.7, 6.2, 7.3], "optB88-vdW": [5.9, 7.2, 8.2], "RPBE": [6.0, 7.3, 8.2], "range": [1.5, 1.3, 1.1], "range_without_RPBE": [1.5, 1.3, 1.1]}}, "backward": {"rev-vdW-DF2_zero_point_change_to_the_top_eV": -0.13, "rev-vdW-DF2_prefactor_over_the_top_at_300_°C_per_s": "5.4e+11", "log10_rate_constant_per_s": {"rev-vdW-DF2": [-0.2, 1.8, 3.3], "r²SCAN+rVV10": [-1.8, 0.5, 2.2], "optB88-vdW": [0.0, 2.0, 3.4], "RPBE": [-2.8, -0.3, 1.5], "range": [2.8, 2.3, 1.9], "range_without_RPBE": [1.8, 1.5, 1.2]}}}, "in_rev-vdW-DF2": {"apart": {"Cu(dmap)2*": "Cu to 2 Cu; O to 1 Cu (×2)", "O*": "O to 3 Cu", "Cu(CH3N(CH3)CH2C(CH3)O)(dmap)*": "Cu to 3 Cu; O to 3 Cu", "OH*": "O to 3 Cu"}, "along_the_path": {"before": {"eV_against_the_top_on_the_structures_mesh": -0.86, "parting_C6–H7_Å": 1.1, "forming_H7–O40_Å": 2.11, "bonded": "Cu to 2 Cu; O to 1 Cu (×2); O to 3 Cu"}, "top": {"eV_against_the_top_on_the_structures_mesh": 0.0, "parting_C6–H7_Å": 1.45, "forming_H7–O40_Å": 1.15, "bonded": "Cu to 2 Cu; O to 1 Cu (×2); O to 3 Cu"}, "after": {"eV_against_the_top_on_the_structures_mesh": -0.56, "parting_C6–H7_Å": 2.99, "forming_H7–O40_Å": 0.97, "bonded": "Cu to 2 Cu; O to 1 Cu; O to 3 Cu"}}, "at_the_top": {"bonds_to_the_slab_Å": {"Cu1–Cu(s)": [2.55, 2.67], "O8–Cu(s)": [2.13], "O27–Cu(s)": [2.04], "O40–Cu(s)": [1.97, 1.98, 2.06]}, "own_bonds_Å": {"C2–C6": 1.51, "Cu1–O8": 1.92, "C6–O8": 1.35, "C6–C9": 1.52, "C9–N12": 1.47, "N12–C13": 1.47, "N12–C17": 1.46, "C21–C25": 1.52, "Cu1–O27": 1.91, "C25–O27": 1.43, "C25–C28": 1.53, "C28–N31": 1.47, "N31–C32": 1.46, "N31–C36": 1.46, "H7–O40": 1.15}, "bader_charge_e": -0.97, "bader_charges_e": {"Cu1": 0.71, "C2": 0.01, "C6": 0.49, "O8": -1.07, "C9": 0.32, "N12": -0.95, "C13": 0.3, "C17": 0.33, "C21": 0.01, "C25": 0.52, "O27": -1.04, "C28": 0.31, "N31": -0.96, "C32": 0.33, "C36": 0.31, "O40": -1.02}, "work_function_eV": {"clean": 5.04, "with_it": 3.6}, "d_band_centre_of_the_bonded_atoms_when_clean_eV": -2.45, "largest_move_of_a_slab_atom_Å": 0.2, "wavenumbers_cm-1": "1077i 39 44 48 60 69 81 84 92 102 126 132 135 151 157 168 170 191 208 220 232 240 246 252 265 281 292 303 316 326 357 379 394 404 415 420 437 471 482 500 561 582 629 819 829 834 869 889 905 920 961 1011 1016 1019 1020 1044 1055 1074 1077 1078 1100 1102 1124 1132 1137 1161 1166 1197 1240 1241 1249 1257 1281 1286 1297 1325 1333 1339 1341 1379 1382 1395 1401 1408 1410 1412 1415 1417 1419 1421 1421 1428 1433 1440 1444 1452 1460 2834 2842 2844 2844 2846 2850 2856 2865 2880 2889 2894 2921 2927 2965 2967 2980 2984 2992 3003 3009 3010 3034 3050", "structure_Å": "Cu1 0.00 0.00 2.25; C2 -3.47 -1.96 3.43; H3 -2.88 -2.68 4.03; H4 -3.81 -2.49 2.52; H5 -4.36 -1.66 4.00; C6 -2.62 -0.77 3.06; H7 -3.58 -0.09 2.21; O8 -1.59 -1.07 2.24; C9 -2.28 0.16 4.22; H10 -3.21 0.55 4.68; H11 -1.77 -0.45 4.99; N12 -1.36 1.24 3.84; C13 -2.07 2.31 3.14; H14 -2.82 2.81 3.81; H15 -1.35 3.07 2.80; H16 -2.60 1.92 2.27; C17 -0.69 1.81 5.01; H18 -1.40 2.33 5.68; H19 0.06 2.54 4.67; H20 -0.18 1.02 5.58; C21 3.86 1.32 3.14; H22 4.44 0.87 2.30; H23 4.45 1.20 4.06; H24 3.74 2.39 2.93; C25 2.51 0.65 3.28; H26 2.03 1.05 4.20; O27 1.64 0.97 2.19; C28 2.64 -0.87 3.42; H29 2.97 -1.27 2.45; H30 3.42 -1.13 4.17; N31 1.35 -1.48 3.77; C32 1.11 -1.42 5.21; H33 1.26 -0.40 5.58; H34 1.81 -2.09 5.76; H35 0.09 -1.74 5.44; C36 1.25 -2.87 3.33; H37 0.24 -3.26 3.54; H38 1.42 -2.94 2.24; H39 2.00 -3.52 3.84; O40 -4.20 0.22 1.29; Cu(s) -0.50 1.03 -0.03; Cu(s) 0.78 -1.21 0.00; Cu(s) -1.74 -1.25 0.13; Cu(s) 2.07 1.01 0.20; Cu(s) -5.65 1.05 0.09; Cu(s) -4.36 -1.29 0.02; Cu(s) -3.00 1.07 -0.03"}}, "notes": ["Whatever has over nine atoms other than H is in a wider cell than the rest. Each energy is taken against its own cell's clean slab."], "run_times": ["a search for a fragment's poses with the learned potential PET-MAD (139 atoms): 3,392 s on 16 vCPUs (Intel Xeon).", "a search for a step's saddles with the learned potential PET-MAD (140 atoms): 2,184 s on 16 vCPUs (AMD EPYC).", "rev-vdW-DF2 search for a saddle and its ends in our DFT code, with the learned potential PET-MAD choosing the steps (140 atoms): 1,965 s on 16 vCPUs (AMD EPYC).", "rev-vdW-DF2 relaxation of a slab in our DFT code (100 atoms): 52 s on 16 vCPUs (AMD EPYC).", "rev-vdW-DF2 single point on a slab in our DFT code, with a search for lower electronic states, 3 runs (100 to 140 atoms): 39 to 864 s each on 16 vCPUs (AMD EPYC, Intel Xeon).", "r²SCAN+rVV10 single point on a slab in our DFT code, with a search for lower electronic states, 2 runs (100 to 140 atoms): 264 to 900 s each on 16 vCPUs (AMD EPYC, Intel Xeon).", "optB88-vdW single point on a slab in our DFT code, with a search for lower electronic states, 2 runs (100 to 140 atoms): 194 to 246 s each on 16 vCPUs (Intel Xeon).", "RPBE single point on a slab in our DFT code, with a search for lower electronic states, 2 runs (100 to 140 atoms): 95 to 118 s each on 16 vCPUs (AMD EPYC, Intel Xeon).", "searches for saddles and their ends with a learned potential, and not DFT (140 atoms): 26 s on one shared H100.", "rev-vdW-DF2 force constants of an adsorbate by finite differences in our DFT code, 7 runs (140 atoms): 800 to 3,871 s each on 16 vCPUs (AMD EPYC, Intel Xeon)."]}